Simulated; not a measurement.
{"formula": "YRhSi2", "space_group": "Cmcm", "property": "orbital make-up of the electronic states", "method": {"name": "r²SCAN, with Löwdin's projections of the states", "program": "our DFT code", "known_error": "In our tests on 61 crystals, our DFT code and VASP agreed within 0.05 eV on a centre and 1 point on a share nine times in ten, but another choice of orbitals often changes a share by 10 to 60% of itself, and typically moves a centre by 0.1 eV, or by 0.3 for an early metal's d and 0.7 for a metal's p."}, "notes": ["Our DFT code projects the states on free atoms' orbitals, made orthogonal by Löwdin's method, and our own script averages over energy, so counts and shares are approximate.", "A shell's centre is the mean energy of the middle 80% of its filled states, over all its element's atoms, and its marks are the means around their 10% and 90% points. Its count includes its share of the bonds, so a formally empty shell has one too.", "Energies are from the Fermi level, and states are counted down to −12 eV, or −17 for Y 4d and Si 3p. A shell may have gaps between its marks, so its centre is a mean and needn't be a level. Weight in a distant band can pull a mark far out, and the centre too.", "Densities of states are of both spins, and are converged to about 5%, except beside narrow peaks and in dips. Those at the Fermi level are averaged over about 0.1 eV, so beside a steep edge they take in its tail.", "The rest of the states lies in shells that aren't named, such as most elements' outer s, or in no orbital, as between the atoms. Most metals' empty p shells aren't projected on, so their neighbours' counts and shares take in part of that weight.", "The d shell of Y is wide enough to take in part of the neighbours' states, so its weight in the filled states and at the Fermi level can be too high."], "values": {"filled_shells": {"Y 4d": {"electrons_per_atom": 2.1, "centre_eV": -2.61, "lower_mark_eV": -7.9, "upper_mark_eV": -0.3}, "Rh 4d": {"electrons_per_atom": 8.4, "centre_eV": -3.36, "lower_mark_eV": -5.6, "upper_mark_eV": -1.4}, "Si 3p": {"electrons_per_atom": 2.8, "centre_eV": -3.63, "lower_mark_eV": -7.2, "upper_mark_eV": -0.8}}, "states_at_the_fermi_level_per_eV_per_atom": 0.43, "mean_states_per_eV_per_atom_in_ranges_from_the_fermi_level": {"−1.5 to 0 eV": 0.52, "−0.3 to 0 eV": 0.49, "0 to 0.3 eV": 0.38, "0 to 1.5 eV": 0.31}, "shares_at_the_fermi_level_percent": {"Y 4d": 35, "Si 3p": 32, "Rh 4d": 19, "the rest": 13}, "states_at_the_fermi_level_per_eV_per_atom_of_its_element": {"Y 4d": 0.59, "Rh 4d": 0.33, "Si 3p": 0.27}}, "structure": {"cell": {"a": 4.12, "b": 16.656, "c": 4.119}, "sites": [["Y", "4c", 0, 0.105, 0.25], ["Rh", "4c", 0, 0.3227, 0.25], ["Si", "4c", 0, 0.462, 0.25], ["Si", "4c", 0, 0.7495, 0.25]], "relaxed_in": "r²SCAN", "starting_structure": "a calculated one from the Alexandria database"}, "ground_state": {"method": "r²SCAN", "program": "our DFT code", "energy_above_hull_meV_per_atom": 30, "magnetic_order": "none"}, "notes_on_the_results": {"notes": ["Within 1.5 eV of the Fermi level the density of states, per eV and atom and averaged over about 0.1 eV, is highest (0.61) at −0.60 eV. Within 1.5 eV of the Fermi level it is lowest (0.23) at +1.45 eV."]}, "run_times": {"this_property": ["Our DFT code, r²SCAN single point with density of states (8 atoms, 9×9×9 k-mesh, 4,624-point k-mesh for the density of states): 31 s on 16 vCPUs (AMD EPYC)."]}}